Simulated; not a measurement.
{"series": "AlN with n Mg on cation sites and n Zr on cation sites, in a cell of 48 formula units, as a film at -1% strain", "what_changes": "the number n", "about": "These values are gathered from the members' own records, and the series may have further members that aren't given here. A pair of members is compared in the methods that have both. The methods disagree on it if two put it in opposite orders, each by more than any stated margin, and it's otherwise too close to tell if one is within that margin. Signs are counted likewise. A percentage is null where the mean size is within the margin. Agreement between methods doesn't show that they're right.", "quantities": [{"quantity": "the wurtzite phase's gap, in eV", "methods_and_checks": ["DFT, from structures that the learned potential PET-MAD proposed. Each semilocal functional has its own relaxations, and any other method is a single point on those of r²SCAN+rVV10. A film is a bulk cell, strained from its own composition's stress-free wurtzite phase. The gap counts a defect's level. The nearest checks against measurements follow. The HSE06 gap, against AlScN, AlBN, AlYN and ZnMgO films: 12% off on 13 values (mark 10%); the changes are 39% off; 7 of 8 go the right way. This missed our marks."], "members": [{"member": "n = 0 (Al48N48)", "r²SCAN+rVV10": 5.11, "r²SCAN": 5.12, "PBEsol": 4.32, "LDA": 4.63, "HSE06": 5.85, "G₀W₀@r²SCAN": 6.65}, {"member": "n = 4 (Al40Mg4Zr4N48)", "r²SCAN+rVV10": 2.97, "r²SCAN": 2.98, "PBEsol": 2.56, "LDA": 2.55, "HSE06": 3.76}, {"member": "n = 8 (Al32Mg8Zr8N48)", "r²SCAN+rVV10": 2.43, "r²SCAN": 2.45, "PBEsol": 2.06, "LDA": 2.04, "HSE06": 3.23}], "agreement": {"margin": 0.03, "all methods": {"on_each_member's_sign": {"agree": 3, "disagree": 0}, "on_each_pair's_order": {"agree": 3, "disagree": 0}}, "r²SCAN against r²SCAN+rVV10": {"on_each_member's_sign": {"agree": 3, "disagree": 0}, "on_each_pair's_order": {"agree": 3, "disagree": 0}, "mean_difference": 0.0133, "mean_absolute_difference_as_percent_of_the_mean_size": 0.4, "mean_absolute_difference_in_changes_between_members_as_percent_of_their_mean_size": 0.4}, "PBEsol against r²SCAN+rVV10": {"on_each_member's_sign": {"agree": 3, "disagree": 0}, "on_each_pair's_order": {"agree": 3, "disagree": 0}, "mean_difference": -0.523, "mean_absolute_difference_as_percent_of_the_mean_size": 14.9, "mean_absolute_difference_in_changes_between_members_as_percent_of_their_mean_size": 15.7}, "LDA against r²SCAN+rVV10": {"on_each_member's_sign": {"agree": 3, "disagree": 0}, "on_each_pair's_order": {"agree": 3, "disagree": 0}, "mean_difference": -0.43, "mean_absolute_difference_as_percent_of_the_mean_size": 12.3, "mean_absolute_difference_in_changes_between_members_as_percent_of_their_mean_size": 3.4}, "HSE06 against r²SCAN+rVV10": {"on_each_member's_sign": {"agree": 3, "disagree": 0}, "on_each_pair's_order": {"agree": 3, "disagree": 0}, "mean_difference": 0.777, "mean_absolute_difference_as_percent_of_the_mean_size": 22.2, "mean_absolute_difference_in_changes_between_members_as_percent_of_their_mean_size": 2.2}}}, {"quantity": "the barrier to uniform reversal by the layered hexagonal structure, in meV per formula unit", "methods_and_checks": ["DFT, from structures that the learned potential PET-MAD proposed. Each semilocal functional has its own relaxations, and any other method is a single point on those of r²SCAN+rVV10. A film is a bulk cell, strained from its own composition's stress-free wurtzite phase. A barrier is its top over the starting state, so it leaves out the larger climb from any lower structure on the way. Barriers have no measured values. The nearest checks against measurements follow, for r²SCAN+rVV10. The steepest slope of a uniform reversal's energy against its polarisation, in stress-free cells, against alloy films' coercive fields: 4.0 times as large on 9 values (mark 50%). This missed our marks. In clamped AlScN it's 6 times. Films switch by nuclei and moving walls. That slope's relative changes, against those of coercive fields: the changes are 39% off; 12 of 14 go the right way. This met our marks."], "members": [{"member": "n = 0 (Al48N48)", "r²SCAN+rVV10": 519.0, "r²SCAN": 522.8, "PBEsol": 478.8, "LDA": 490.9, "HSE06": 514.1, "RPA@r²SCAN": 517.4}, {"member": "n = 4 (Al40Mg4Zr4N48)", "r²SCAN+rVV10": 396.0, "r²SCAN": 399.5, "PBEsol": 359.0, "LDA": 365.4, "HSE06": 389.2}, {"member": "n = 8 (Al32Mg8Zr8N48)", "r²SCAN+rVV10": 322.5, "r²SCAN": 328.8, "PBEsol": 284.6, "LDA": 286.5, "HSE06": 315.5}], "agreement": {"margin": 2.0, "all methods": {"on_each_member's_sign": {"agree": 3, "disagree": 0}, "on_each_pair's_order": {"agree": 3, "disagree": 0}}, "r²SCAN against r²SCAN+rVV10": {"on_each_member's_sign": {"agree": 3, "disagree": 0}, "on_each_pair's_order": {"agree": 3, "disagree": 0}, "mean_difference": 4.53, "mean_absolute_difference_as_percent_of_the_mean_size": 1.1, "mean_absolute_difference_in_changes_between_members_as_percent_of_their_mean_size": 1.4}, "PBEsol against r²SCAN+rVV10": {"on_each_member's_sign": {"agree": 3, "disagree": 0}, "on_each_pair's_order": {"agree": 3, "disagree": 0}, "mean_difference": -38.4, "mean_absolute_difference_as_percent_of_the_mean_size": 9.3, "mean_absolute_difference_in_changes_between_members_as_percent_of_their_mean_size": 1.6}, "LDA against r²SCAN+rVV10": {"on_each_member's_sign": {"agree": 3, "disagree": 0}, "on_each_pair's_order": {"agree": 3, "disagree": 0}, "mean_difference": -31.6, "mean_absolute_difference_as_percent_of_the_mean_size": 7.7, "mean_absolute_difference_in_changes_between_members_as_percent_of_their_mean_size": 4.0}, "HSE06 against r²SCAN+rVV10": {"on_each_member's_sign": {"agree": 3, "disagree": 0}, "on_each_pair's_order": {"agree": 3, "disagree": 0}, "mean_difference": -6.23, "mean_absolute_difference_as_percent_of_the_mean_size": 1.5, "mean_absolute_difference_in_changes_between_members_as_percent_of_their_mean_size": 1.1}}}, {"quantity": "the barrier on the lowest free path found, in meV per formula unit", "methods_and_checks": ["DFT, from structures that the learned potential PET-MAD proposed. Each semilocal functional has its own relaxations, and any other method is a single point on those of r²SCAN+rVV10. A film is a bulk cell, strained from its own composition's stress-free wurtzite phase. A barrier is its top over the starting state, so it leaves out the larger climb from any lower structure on the way. On a free path the rows of atoms needn't reverse in step, so its barrier depends on the cell's size. The main method is r²SCAN+rVV10. The other methods have only the saddle that is highest in the main one. Barriers have no measured values. The nearest checks against measurements follow, for r²SCAN+rVV10. The steepest slope of a uniform reversal's energy against its polarisation, in stress-free cells, against alloy films' coercive fields: 4.0 times as large on 9 values (mark 50%). This missed our marks. In clamped AlScN it's 6 times. Films switch by nuclei and moving walls. That slope's relative changes, against those of coercive fields: the changes are 39% off; 12 of 14 go the right way. This met our marks."], "members": [{"member": "n = 0 (Al48N48)", "r²SCAN+rVV10": 101.4, "r²SCAN": 97.4, "PBEsol": 99.2, "LDA": 103.2, "HSE06": 98.3}, {"member": "n = 4 (Al40Mg4Zr4N48)", "r²SCAN+rVV10": 83.7, "r²SCAN": 79.9, "PBEsol": 81.6, "LDA": 85.2, "HSE06": 80.0}, {"member": "n = 8 (Al32Mg8Zr8N48)", "r²SCAN+rVV10": 65.6, "r²SCAN": 62.7, "PBEsol": 65.1, "LDA": 66.8, "HSE06": 62.6}], "agreement": {"margin": 2.0, "all methods": {"on_each_member's_sign": {"agree": 3, "disagree": 0}, "on_each_pair's_order": {"agree": 3, "disagree": 0}}, "r²SCAN against r²SCAN+rVV10": {"on_each_member's_sign": {"agree": 3, "disagree": 0}, "on_each_pair's_order": {"agree": 3, "disagree": 0}, "mean_difference": -3.57, "mean_absolute_difference_as_percent_of_the_mean_size": 4.3, "mean_absolute_difference_in_changes_between_members_as_percent_of_their_mean_size": 3.1}, "PBEsol against r²SCAN+rVV10": {"on_each_member's_sign": {"agree": 3, "disagree": 0}, "on_each_pair's_order": {"agree": 3, "disagree": 0}, "mean_difference": -1.6, "mean_absolute_difference_as_percent_of_the_mean_size": 1.9, "mean_absolute_difference_in_changes_between_members_as_percent_of_their_mean_size": 4.7}, "LDA against r²SCAN+rVV10": {"on_each_member's_sign": {"agree": 3, "disagree": 0}, "on_each_pair's_order": {"agree": 3, "disagree": 0}, "mean_difference": 1.5, "mean_absolute_difference_as_percent_of_the_mean_size": 1.8, "mean_absolute_difference_in_changes_between_members_as_percent_of_their_mean_size": 1.7}, "HSE06 against r²SCAN+rVV10": {"on_each_member's_sign": {"agree": 3, "disagree": 0}, "on_each_pair's_order": {"agree": 3, "disagree": 0}, "mean_difference": -3.27, "mean_absolute_difference_as_percent_of_the_mean_size": 3.9, "mean_absolute_difference_in_changes_between_members_as_percent_of_their_mean_size": 2.0}}}, {"quantity": "the polarisation that reverses by the layered hexagonal structure, in μC/cm²", "methods_and_checks": ["DFT, from structures that the learned potential PET-MAD proposed. Each semilocal functional has its own relaxations, and any other method is a single point on those of r²SCAN+rVV10. A film is a bulk cell, strained from its own composition's stress-free wurtzite phase. The nearest checks against measurements follow, for r²SCAN+rVV10. The polarisation, against the remanent one of AlScN, AlBN, AlYN, AlGdN, GaScN and ZnMgO films: 7% off on 15 values (mark 10%); the changes are 37% off; 6 of 6 go the right way. This met our marks."], "members": [{"member": "n = 0 (Al48N48)", "r²SCAN+rVV10": 139.8, "r²SCAN": 139.5, "PBEsol": 138.8, "LDA": 141.1}, {"member": "n = 4 (Al40Mg4Zr4N48)", "r²SCAN+rVV10": 129.2, "r²SCAN": 129.1, "PBEsol": 128.2, "LDA": 130.0}, {"member": "n = 8 (Al32Mg8Zr8N48)", "r²SCAN+rVV10": 121.0, "r²SCAN": 121.1, "PBEsol": 119.8, "LDA": 121.1}], "agreement": {"margin": 0.3, "all methods": {"on_each_member's_sign": {"agree": 3, "disagree": 0}, "on_each_pair's_order": {"agree": 3, "disagree": 0}}, "r²SCAN against r²SCAN+rVV10": {"on_each_member's_sign": {"agree": 3, "disagree": 0}, "on_each_pair's_order": {"agree": 3, "disagree": 0}, "mean_difference": -0.1, "mean_absolute_difference_as_percent_of_the_mean_size": 0.1, "mean_absolute_difference_in_changes_between_members_as_percent_of_their_mean_size": 2.1}, "PBEsol against r²SCAN+rVV10": {"on_each_member's_sign": {"agree": 3, "disagree": 0}, "on_each_pair's_order": {"agree": 3, "disagree": 0}, "mean_difference": -1.07, "mean_absolute_difference_as_percent_of_the_mean_size": 0.8, "mean_absolute_difference_in_changes_between_members_as_percent_of_their_mean_size": 1.1}, "LDA against r²SCAN+rVV10": {"on_each_member's_sign": {"agree": 3, "disagree": 0}, "on_each_pair's_order": {"agree": 3, "disagree": 0}, "mean_difference": 0.733, "mean_absolute_difference_as_percent_of_the_mean_size": 0.6, "mean_absolute_difference_in_changes_between_members_as_percent_of_their_mean_size": 6.4}}}]}